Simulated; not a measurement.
{"formula": "AgZn2BO4", "space_group": "I-42m", "property": "electric field gradients and quadrupole couplings", "method": {"name": "r²SCAN", "program": "dft", "known_error": "In our tests on 74 crystals, 83 quadrupole couplings of various elements lay typically 10% from the measured ones, and within 25% four times in five, though small ones can be far off."}, "notes": ["The gradients are for atoms at rest. Vzz is the tensor's principal value of largest size. A coupling is the size of eQVzz/h, for the isotope's tabulated quadrupole moment Q (Stone, IAEA, INDC(NDS)-0833, 2021).", "The remaining notes are on the crystal's structure and ground state.", "r²SCAN puts Cu's and Ag's filled d levels too high, so such a compound's gap is typically 0.8 to 1.5 eV too narrow, and can close."], "caution": "Some of these results are doubtful; see the notes after them.", "values": {"sites": {"Ag": {"Vzz_1e21_V_per_m2": 10.8, "asymmetry": 0.0}, "Zn": {"Vzz_1e21_V_per_m2": 4.45, "asymmetry": 0.0, "isotope": "67Zn", "quadrupole_coupling_size_MHz": 13.1, "highest_NQR_line_MHz": 3.94}, "B": {"Vzz_1e21_V_per_m2": -0.112, "asymmetry": 0.0, "Vzz_axis": "along c", "isotope": "11B", "quadrupole_coupling_size_MHz": 0.11, "highest_NQR_line_MHz": 0.055}, "O": {"Vzz_1e21_V_per_m2": -5.72, "asymmetry": 0.89, "isotope": "17O", "quadrupole_coupling_size_MHz": 3.54, "highest_NQR_line_MHz": 0.954}}}, "structure": {"cell": {"a": 4.756, "c": 7.341}, "sites": [["Ag", "2a", 0, 0, 0], ["Zn", "4d", 0, 0.5, 0.25], ["B", "2b", 0, 0, 0.5], ["O", "8i", 0.1784, 0.1784, 0.3807]], "relaxed_in": "r²SCAN", "starting_structure": "a calculated one from the Alexandria database"}, "ground_state": {"method": "r²SCAN", "program": "dft", "energy_above_hull_meV_per_atom": 45, "magnetic_order": "none"}, "notes_on_the_results": {"notes": ["By Löwdin's projections, B's p orbital along the axis of Vzz holds 0.61 electrons, and the two across it 0.60 each on average. These counts move charge from anions to cations, so they compare only between sites with like neighbours, and to about 0.03 electron. In our tests an imbalance of under 0.2 electron followed the gradient poorly.", "Where the asymmetry is near 1, Vzz's sign and axis say little."]}, "run_times": {"this_property": ["r²SCAN single point with electric field gradients (8 atoms, 432 k-points): 9 s on 4 vCPUs (AMD EPYC).", "r²SCAN single point (8 atoms, 432 k-points): 10 s on 4 vCPUs (AMD EPYC).", "Together these used 76 vCPU-seconds."]}}